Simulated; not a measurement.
{"formula": "Bi3In3S8", "space_group": "R-3m", "property": "surface energy and work function", "of": {"face": "(0 0 0 1)", "termination": "half a plane of In, with In at 0.94 Å and 4 S at 1.58 Å beneath it as cut"}, "method": {"name": "r²SCAN+rVV10 on a slab", "program": "dft", "known_error": "In our r²SCAN tests, work functions were 0.2 eV too low on average and up to 0.7 (37 faces of 16 crystals), and five elements' mean surface energies within 21% of measurement; compounds' are untested."}, "notes": ["The surface stress is rough: in our test on one face of a metal, it went from 0.8 to 1.9 N/m with the mesh and the thickness.", "The cut leaves half of one plane on each side, and a face that ends in a whole plane can have very different values.", "The cut breaks 8.7 In–S (2.57 to 2.71 Å) bonds per nm², for the two new faces together.", "The slab is bare and stoichiometric. A learned potential (PET-OMat) chose its cut and starting positions, from which r²SCAN+rVV10 relaxed it, with its middle held. A reconstruction may have been missed, and no other thickness was tried.", "The values leave out spin–orbit coupling."], "caution": "Some of these results are doubtful; see the notes after them.", "structure": {"cell": {"a": 8.145, "c": 19.346}, "sites": [["Bi", "9d", 0.5, 0, 0.5], ["In", "3a", 0, 0, 0], ["In", "6c", 0, 0, 0.3817], ["S", "6c", 0, 0, 0.2487], ["S", "18h", 0.1568, 0.8432, 0.0806]], "relaxed_in": "r²SCAN+rVV10", "starting_structure": "a calculated one from the Alexandria database", "slab": {"atoms": 56, "thickness_A": 12.9, "surface_cell": {"a": 8.15, "b": 14.11, "gamma": 90.0}}}, "values": {"surface_energy_J_per_m2": 0.25, "work_function_eV": 4.85, "tensile_surface_stress_averaged_over_directions_N_per_m": 1.0, "outer_atoms_move_out_from_slab_middle_A": {"In": 0.23}}, "ground_state": {"method": "r²SCAN+rVV10", "program": "dft", "energy_above_hull_meV_per_atom": 125, "magnetic_order": "none"}, "notes_on_the_results": {"notes": ["Relaxing moves In atoms by up to 1.6 Å, so the values are of a face that has rearranged, and may no longer end as it was cut.", "The atoms of so soft a crystal can stay where the learned potential left them, with forces under the limit, so the outer atoms' moves are unsure.", "The remaining notes are on the crystal's structure and ground state.", "Spin–orbit coupling takes the ground state's density of states at the Fermi level from 0.22 to 0.32 per eV per atom."]}, "run_times": {"this_property": ["The learned potential PET-OMat, first guess at the structure, which DFT may not use (14 atoms): 9 s on 4 vCPUs (AMD EPYC).", "The learned potential PET-OMat, screening and relaxations of candidate slabs, 3 runs (at most 112 atoms): from 90 s (1 face) to 11 min (13 faces) on 16 vCPUs, summing to 14 min.", "r²SCAN+rVV10 relaxation in a fixed cell, 4 runs (cell with vacuum): from 51 s (28 atoms, 25 k-points, 6 steps) to 1.9 min (56 atoms, 15 k-points, 11 steps) on 16 vCPUs (AMD EPYC), summing to 5.6 min.", "r²SCAN+rVV10 single point, 8 runs: from 21 s (14 atoms, 490 k-points) to 1.7 min (28 atoms, 308 k-points) on 16 vCPUs (AMD EPYC), summing to 8.5 min.", "r²SCAN+rVV10 single point with band energies, 2 runs (cell with vacuum): 62 s (28 atoms, 49 k-points, bands at 16 k-points) and 2.2 min (56 atoms, 28 k-points, bands at 17 k-points) on 16 vCPUs (AMD EPYC).", "Together these used 8.4 vCPU-hours.", "These runs were for 4 cuts of its faces together."]}}